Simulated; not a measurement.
{"conductor": "Mo (bcc)", "grain_boundary": "asymmetric 40.5° boundary (5 -14 3)/(-5 -13 6) (Σ23)", "guest": "O", "series": ["One O atom in each repeat of the asymmetric 40.5° boundary (5 -14 3)/(-5 -13 6) (Σ23) of Mo (bcc)"], "method_of_the_energies": "Plane-wave PAW DFT in our DFT code, at 0 K, without vibrations or spin–orbit coupling. The periodic cell has 288 atoms, and two boundaries about 15 Å apart, which an inversion makes alike. r²SCAN relaxed its atoms (to 0.015 eV/Å, on a coarser mesh, and without the program's test for saddles) and its third vector. The energies are single points on a mesh of 14 k-points in the whole zone, in a single layer along the normal, with a Gaussian smearing of 0.15 eV extrapolated to none, and with the search for lower electronic states on. Those in PBEsol and RPBE are on r²SCAN's structures, scaled evenly to each method's own bulk volume. The plane waves fade out smoothly around 540 eV in r²SCAN, 510 eV in PBEsol and 510 eV in RPBE. The segregation energy is the cost of moving the guest to the boundary from the perfect crystal, so a negative one favours the boundary. In the perfect crystal the guest has the lowest of 3 forms that r²SCAN relaxed, in holes that a learned potential proposed or in an atom's place. That cell is fixed, and has 144 sites and 64 k-points. Any of the host's atoms that are gained or lost count at the bulk's energy. The clean boundary has the same cutoffs and k-points.", "method_of_the_resistance": "Landauer transmission at zero bias between two semi-infinite perfect crystals, from plane-wave PAW DFT in our DFT code, in r²SCAN, PBEsol and LAK (the meta-GGA of Lebeda, Aschebrock and Kümmel), all on one structure. The junction's potential comes from a slab of 433 atoms, with about 15 Å or more of each crystal, k-points that span 38 Å or more, a Gaussian smearing of 0.1 eV and no search for lower electronic states. Each crystal's potential comes from a bulk run of its own. The plane waves fade out smoothly around 540 eV in r²SCAN, 510 eV in PBEsol and 570 eV in LAK. The conductance per area, G, is averaged over the electrons' energies at 300 K, with the atoms at rest, and is summed over 42 inequivalent k-points in r²SCAN, on a fixed mesh of 10×8. With G₁ and G₂ the perfect crystals' ballistic conductances, the specific resistance is 1/G − (1/G₁ + 1/G₂)/2, a formula that takes the arriving electrons' directions to be randomised. 1 fΩ m² is 10⁻¹⁵ Ω m². The junction is one boundary of the periodic cell, cut midway to the next on each side, and not relaxed again. The program's second, refined self-consistent run was left out.", "structure_found_by": "The clean boundary is the lowest that r²SCAN relaxed after a search on learned potentials. The learned potential PET-MAD relaxed one O atom in each of 262 of the boundary's holes, which gave 86 unlike sites that lie within 4 Å of its plane and beside a disturbed atom. This series takes that potential's three lowest, and others spread evenly over its ranks. This one was number 73 from the lowest, and r²SCAN relaxed it, with no annealing. The guests repeat with the cell.", "tests": "For three lone O and C atoms at such boundaries in Ru and Cu, finer meshes at the boundary changed the segregation energy by at most 0.025 eV (2.5%). A finer sum over k-points, with 15 Å of each crystal in place of 11, changed the added resistance by at most 3% of itself. Thicker grains weren't tested with a guest. Without one, grains about 1.7 times as thick changed the resistance by 7% in MoSi2, by 4% in Cu and by under 2% in seven other conductors. On 15 ordered grain boundaries in 11 conductors, 25 Å of each crystal in the slab changed the resistance by at most 0.5%. As a second code, SIESTA with TBtrans repeated 21 of our smaller general boundaries and faults in PBEsol, on the same structures and by the same formula. Of those, 9 had guests, and all were drawn at random. Our DFT code's whole resistance differed from SIESTA's by a median 0.9%, and by at most 19%.", "lab_check": "We found no usable measurement of what a known amount of an impurity adds to a boundary's resistance. On elemental metals' clean boundaries this method missed its lab check, as in earlier studies, since real polycrystals resisted up to several times as much. These energies haven't been compared with measurements.", "geometry": {"chosen": "At random, from the boundaries with unlike planes on the two sides that fit a small periodic cell, are turned by over 15° and lie over 10° from a symmetric one, leaving out those near Σ3 to Σ11. It stands for a general boundary, but isn't a draw from a real film's.", "lower grain": {"plane": "(5 -14 3)", "along_x": "[-1 -1 -3]"}, "upper grain": {"plane": "(-5 -13 6)", "along_x": "[-1 -1 -3]"}, "disorientation_deg": 40.5, "that_smallest_equivalent_rotation's_axis_from_the_boundary's_normal_deg": 90, "sigma": 23, "largest_strain_of_either_grain_in_the_plane_percent": 0.0, "r²SCAN_lattice_constants_A": [3.151, 3.151, 3.151]}, "doubts": ["Some of these results are doubtful; see the notes after them."], "guests_per_nm2": 0.66, "segregation_energy_eV": {"r²SCAN": -1.13, "PBEsol": -1.08, "RPBE": -1.14}, "resistance": {"r²SCAN": {"specific_resistance_fOhm_m2": 1.01, "conductance_per_fOhm_m2": 0.5465, "perfect_crystal's_ballistic_conductance_per_fOhm_m2": {"lower grain": 1.23, "upper grain": 1.21}, "percent_of_channels_reflected": {"lower grain": 55.5, "upper grain": 54.8}, "percent_that_must_reflect_for_want_of_a_channel_at_the_same_wavevector_of_this_cell": {"lower grain": 4.0, "upper grain": 3.0}, "change_in_the_resistance_on_every_other_k_point_percent": 1.5}, "PBEsol": {"specific_resistance_fOhm_m2": 0.965, "conductance_per_fOhm_m2": 0.5679, "perfect_crystal's_ballistic_conductance_per_fOhm_m2": {"lower grain": 1.26, "upper grain": 1.25}, "percent_of_channels_reflected": {"lower grain": 55.0, "upper grain": 54.5}, "percent_that_must_reflect_for_want_of_a_channel_at_the_same_wavevector_of_this_cell": {"lower grain": 4.0, "upper grain": 3.0}, "change_in_the_resistance_on_every_other_k_point_percent": 0.7}, "LAK": {"specific_resistance_fOhm_m2": 1.07, "conductance_per_fOhm_m2": 0.5206, "perfect_crystal's_ballistic_conductance_per_fOhm_m2": {"lower grain": 1.18, "upper grain": 1.16}, "percent_of_channels_reflected": {"lower grain": 56.0, "upper grain": 55.2}, "percent_that_must_reflect_for_want_of_a_channel_at_the_same_wavevector_of_this_cell": {"lower grain": 4.0, "upper grain": 3.0}, "change_in_the_resistance_on_every_other_k_point_percent": 1.4}}, "its_range_across_methods_as_percent_of_their_mean": 10.2, "resistivity_that_one_such_boundary_across_a_line_every_10_nm_would_add_uOhm_cm": {"r²SCAN": 10.1, "PBEsol": 9.65, "LAK": 10.7}, "the_clean_boundary": {"r²SCAN_energy_J_m2": 2.13, "specific_resistance_fOhm_m2": {"r²SCAN": 0.928, "PBEsol": 0.891, "LAK": 0.975}}, "added_resistance": {"fOhm_m2": {"r²SCAN": 0.081, "PBEsol": 0.073, "LAK": 0.093}, "as_percent_of_the_clean": {"r²SCAN": 8.7, "PBEsol": 8.2, "LAK": 9.5}, "agreement": "Every method has the resistance rise.", "fOhm_m2_on_every_other_k_point": {"r²SCAN": 0.086, "PBEsol": 0.077, "LAK": 0.098}}, "the_boundary": {"about": "In r²SCAN, against the perfect crystal with as many atoms. An atom is disturbed if its dozen or so nearest neighbours lie, as a root mean square, over 0.27 Å from their places on either side. Those counts, the distances and the holes are of the host's atoms alone. A guest's neighbours reach to 1.25 times its shortest bond to another element, allowing for the atoms' sizes.", "guests": [{"height_over_the_boundary's_plane_A": -2.3, "neighbours_A": [["Mo", 1.97], ["Mo", 2.01], ["Mo", 2.02], ["Mo", 2.03]], "Voronoi_volume_A3": 12.3, "Bader_charge_e": -1.23}], "the_guest_in_the_bulk": {"sort": "an added atom", "neighbours_A": [["Mo", 1.94], ["Mo", 1.94], ["Mo", 2.12], ["Mo", 2.2], ["Mo", 2.28], ["Mo", 2.42]], "Voronoi_volume_A3": 9.8, "Bader_charge_e": -1.28}, "farthest_that_a_host_atom_moved_A": 1.28, "with_the_guests": {"repeat's_area_A2": 150.6, "excess_volume_A3_per_A2": 0.3, "disturbed_atoms_per_nm2": 38.5, "thickness_of_their_layer_A": 8.3, "change_in_pairs_within_3.8_A_per_nm2": {"Mo–Mo": -11.3}, "shortest_distances_A": {"Mo–Mo": {"here": 2.43, "in_the_bulk": 2.73}}, "roomiest_hole's_distance_to_its_atoms_A": {"here": 2.27, "in_the_bulk": 1.76}}, "clean": {"repeat's_area_A2": 150.6, "excess_volume_A3_per_A2": 0.23, "disturbed_atoms_per_nm2": 34.5, "thickness_of_their_layer_A": 5.6, "change_in_pairs_within_3.8_A_per_nm2": {"Mo–Mo": -10.6}, "shortest_distances_A": {"Mo–Mo": {"here": 2.42, "in_the_bulk": 2.73}}, "roomiest_hole's_distance_to_its_atoms_A": {"here": 2.12, "in_the_bulk": 1.76}}}, "structure": {"repeat_in_the_plane_A": [[10.4499, 0.0, 0.0], [0.95, 14.4074, 0.0]], "lower_crystal": {"fills_the_heights_below_A": 0.0, "vectors_A": [[-5.225, 0.0, 0.0], [-0.95, -14.4074, 0.0], [0.475, -5.1992, 0.2078]], "atoms_A": [["Mo", 10.687, 9.803, -0.104]]}, "atoms_between_A": [["Mo", 0.711, 4.626, 0.06], ["Mo", 5.944, 4.617, 0.065], ["Mo", 7.369, 13.807, 0.331], ["Mo", 2.141, 13.805, 0.336], ["Mo", 7.833, 8.611, 0.528], ["Mo", 2.601, 8.607, 0.535], ["Mo", 8.316, 3.424, 0.689], ["Mo", 3.086, 3.425, 0.707], ["Mo", 9.739, 12.603, 0.955], ["Mo", 4.514, 12.618, 0.96], ["Mo", 4.981, 7.42, 1.16], ["Mo", 10.202, 7.423, 1.166], ["Mo", 0.244, 2.239, 1.317], ["Mo", 5.461, 2.237, 1.318], ["Mo", 6.888, 11.424, 1.589], ["Mo", 1.665, 11.421, 1.603], ["Mo", 7.361, 6.232, 1.75], ["Mo", 2.123, 6.239, 1.768], ["Mo", 7.85, 1.03, 1.94], ["Mo", 2.622, 1.033, 1.956], ["Mo", 9.26, 10.234, 2.217], ["Mo", 4.026, 10.236, 2.233], ["Mo", 4.513, 5.049, 2.375], ["Mo", 9.738, 5.049, 2.383], ["Mo", 11.162, 14.244, 2.573], ["Mo", 5.937, 14.253, 2.576], ["Mo", 6.427, 9.076, 2.804], ["Mo", 1.189, 9.046, 2.868], ["Mo", 1.655, 3.865, 2.961], ["Mo", 6.89, 3.852, 2.961], ["Mo", 8.316, 13.024, 3.249], ["Mo", 3.098, 13.045, 3.266], ["Mo", 3.539, 7.882, 3.428], ["Mo", 8.773, 7.87, 3.442], ["Mo", 9.276, 2.672, 3.576], ["Mo", 4.047, 2.678, 3.587], ["Mo", 5.425, 11.879, 3.868], ["Mo", 10.664, 11.844, 3.87], ["Mo", 5.995, 6.602, 4.003], ["Mo", 0.721, 6.673, 4.073], ["Mo", 6.432, 1.478, 4.18], ["Mo", 1.215, 1.484, 4.205], ["Mo", 7.826, 10.683, 4.513], ["Mo", 2.592, 10.684, 4.529], ["Mo", 8.302, 5.474, 4.668], ["Mo", 3.068, 5.479, 4.67], ["Mo", 8.853, 0.244, 4.798], ["Mo", 3.599, 0.28, 4.861], ["Mo", 10.15, 9.499, 5.137], ["Mo", 4.966, 9.624, 5.171], ["Mo", 10.693, 4.281, 5.282], ["Mo", 5.473, 4.276, 5.319], ["Mo", 6.89, 13.519, 5.439], ["Mo", 1.671, 13.496, 5.448], ["O", 6.047, 7.955, 5.51], ["Mo", 7.851, 3.075, 5.768], ["Mo", 2.626, 3.141, 5.787], ["Mo", 2.1, 8.293, 5.832], ["Mo", 4.401, 7.042, 6.216], ["Mo", 9.728, 7.088, 6.268], ["Mo", 9.208, 12.364, 6.32], ["Mo", 3.968, 12.422, 6.39], ["Mo", 10.228, 1.883, 6.454], ["Mo", 4.972, 1.894, 6.458], ["Mo", 6.3, 11.217, 6.731], ["Mo", 1.038, 11.152, 6.752], ["Mo", 7.589, 0.738, 6.953], ["Mo", 7.251, 7.964, 7.071], ["Mo", 1.557, 5.939, 7.131], ["Mo", 2.24, 0.847, 7.134], ["Mo", 3.595, 9.936, 7.421], ["Mo", 8.815, 9.894, 7.441], ["Mo", 6.768, 5.413, 7.447], ["Mo", 9.196, 4.483, 7.543], ["Mo", 3.843, 4.614, 7.702], ["Mo", 11.243, 13.94, 7.796], ["Mo", 6.055, 14.066, 7.838], ["Mo", 1.456, 3.221, 8.046], ["Mo", 6.678, 2.754, 8.241], ["Mo", 0.802, 9.048, 8.316], ["Mo", 4.39, 7.078, 8.66], ["Mo", 9.531, 6.927, 8.692], ["Mo", 5.97, 9.466, 8.728], ["Mo", 2.263, 11.728, 8.963], ["Mo", 7.492, 11.825, 8.979], ["Mo", 8.742, 14.11, 9.22], ["Mo", 3.552, 13.987, 9.232], ["Mo", 4.007, 1.982, 9.255], ["Mo", 9.277, 2.036, 9.259], ["Mo", 5.482, 4.423, 9.716], ["Mo", 10.669, 4.458, 9.738], ["Mo", 6.874, 6.76, 9.8], ["Mo", 1.694, 6.644, 9.814], ["Mo", 8.373, 8.998, 9.952], ["Mo", 9.842, 11.291, 9.964], ["Mo", 3.101, 8.952, 9.987], ["Mo", 4.593, 11.29, 10.06], ["Mo", 11.198, 13.603, 10.409], ["Mo", 1.185, 1.542, 10.444], ["Mo", 5.97, 13.605, 10.449], ["Mo", 6.396, 1.541, 10.598], ["Mo", 7.871, 3.879, 10.737], ["Mo", 2.648, 3.836, 10.752], ["Mo", 4.048, 6.153, 11.065], ["Mo", 9.256, 6.178, 11.119], ["Mo", 10.701, 8.482, 11.19], ["Mo", 5.496, 8.499, 11.23], ["Mo", 1.694, 10.748, 11.354], ["Mo", 6.942, 10.793, 11.4], ["Mo", 8.372, 13.109, 11.629], ["Mo", 3.121, 13.094, 11.633], ["Mo", 3.565, 1.034, 11.801], ["Mo", 8.815, 1.052, 11.805], ["Mo", 4.994, 3.335, 12.068], ["Mo", 10.23, 3.322, 12.073], ["Mo", 1.224, 5.671, 12.303], ["Mo", 6.439, 5.676, 12.309], ["Mo", 2.641, 7.975, 12.474], ["Mo", 7.863, 7.996, 12.488], ["Mo", 9.305, 10.302, 12.62], ["Mo", 4.073, 10.295, 12.632], ["Mo", 10.714, 12.601, 12.82], ["Mo", 5.496, 12.607, 12.847], ["Mo", 0.743, 0.526, 13.044], ["Mo", 5.97, 0.532, 13.07], ["Mo", 2.149, 2.831, 13.248], ["Mo", 7.384, 2.846, 13.27], ["Mo", 3.583, 5.148, 13.515], ["Mo", 8.809, 5.154, 13.521], ["Mo", 5.003, 7.475, 13.717], ["Mo", 10.238, 7.491, 13.721], ["Mo", 1.215, 9.79, 13.895], ["Mo", 6.444, 9.796, 13.9], ["Mo", 2.64, 12.104, 14.081], ["Mo", 7.875, 12.111, 14.093], ["Mo", 3.116, 0.031, 14.305], ["Mo", 8.352, 0.036, 14.312], ["Mo", 4.535, 2.334, 14.526], ["Mo", 9.763, 2.341, 14.535], ["Mo", 5.963, 4.652, 14.76], ["Mo", 0.74, 4.656, 14.768], ["Mo", 7.393, 6.981, 14.972], ["Mo", 2.159, 6.976, 14.977], ["Mo", 8.819, 9.295, 15.152], ["Mo", 3.581, 9.285, 15.153]], "upper_crystal": {"fills_the_heights_above_A": 15.257, "vectors_A": [[-5.225, 0.0, 0.0], [-0.95, -14.4074, 0.0], [1.425, 2.3177, 0.2078]], "atoms_A": [["Mo", 8.812, 9.29, 15.153]]}}, "notes_on_the_results": {"doubts": ["The guest moved by 1.1 Å from the potential's site, and may now be at another of this series."]}, "run_times": ["relaxations of the guest in the boundary's holes, on the learned potential PET-MAD (288 atoms): 1,508 s on 32 vCPUs (AMD EPYC).", "r²SCAN relaxation of the boundary with its guest, in our DFT code (288 atoms): 37 s on one H200.", "r²SCAN single points of the grains' perfect crystals, in our DFT code, 2 runs (1 atoms): 8 to 12 s each on one H200.", "r²SCAN relaxation of the clean boundary, in our DFT code (286 atoms): 16 s on one H200.", "relaxations of the guest in the perfect crystal's holes, on the learned potential PET-MAD (145 atoms): 72 s on 32 vCPUs (AMD EPYC).", "r²SCAN relaxation of the guest in the perfect crystal, in our DFT code, 3 runs (144 to 145 atoms): 22 to 33 s each on one H200.", "r²SCAN single point of the perfect supercell, in our DFT code, 2 runs (144 atoms): 8 to 79 s each on one H200.", "r²SCAN single point of the guest in the perfect crystal, in our DFT code (145 atoms): 90 s on one H200.", "PBEsol relaxation of the bulk, in our DFT code (1 atoms): 7 s on 16 vCPUs (AMD EPYC).", "PBEsol single point of the guest in the perfect crystal, in our DFT code (145 atoms): 57 s on one H200.", "PBEsol single point of the perfect supercell, in our DFT code (144 atoms): 38 s on one H200.", "RPBE relaxation of the bulk, in our DFT code (1 atoms): 9 s on 16 vCPUs (AMD EPYC).", "RPBE single point of the guest in the perfect crystal, in our DFT code (145 atoms): 58 s on one H200.", "RPBE single point of the perfect supercell, in our DFT code (144 atoms): 38 s on one H200.", "r²SCAN single point of the bicrystal with its guests, in our DFT code (288 atoms): 170 s on one H200.", "PBEsol single point of the bicrystal with its guests, in our DFT code (288 atoms): 88 s on one H200.", "PBEsol single points of the grains' perfect crystals, in our DFT code (1 atoms): 18 s on one H200.", "RPBE single point of the bicrystal with its guests, in our DFT code (288 atoms): 85 s on one H200.", "RPBE single points of the grains' perfect crystals, in our DFT code (1 atoms): 10 s on one H200.", "r²SCAN single point of the bicrystal, in our DFT code (286 atoms): 163 s on one H200.", "PBEsol single point of the bicrystal, in our DFT code (286 atoms): 86 s on one H200.", "RPBE single point of the bicrystal, in our DFT code (286 atoms): 91 s on one H200.", "r²SCAN transmission in our DFT code, 2 runs (432 to 433 atoms): 530 to 554 s each on one H200.", "PBEsol transmission in our DFT code, 2 runs (432 to 433 atoms): 522 to 567 s each on one H200.", "LAK transmission in our DFT code, 2 runs (432 to 433 atoms): 592 to 610 s each on one H200.", "r²SCAN relaxation of the boundary with its guests taken out again, in our DFT code (286 atoms): 32 s on one H200."]}